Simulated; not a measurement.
{"formula": "K2S", "space_group": "Fm-3m", "property": "relaxed structure and ground state", "method": {"name": "revPBE+D3", "program": "dft", "in_general": "The crystal is relaxed with density functional theory in a plane-wave PAW code, using revPBE+D3, with spin. That is revPBE, a GGA functional, with the D3(BJ) correction for dispersion forces. DFT starts from a learned potential's guess (PET-MAD or PET-OMat) where that lies near the starting structure, and from the starting structure too where the guess goes far. A few collinear magnetic orders are tried wherever a moment survives, and the relaxation keeps the starting symmetry unless such an order lowers it. All this is at 0 K, for perfectly ordered crystals, without zero-point energy, spin–orbit coupling or a Hubbard U."}, "structure": {"cell": {"a": 7.361}, "sites": [["K", "8c", 0.25, 0.25, 0.25], ["S", "4a", 0, 0, 0]], "relaxed_in": "revPBE+D3", "starting_structure": "a measured one from the Crystallography Open Database", "before_relaxation": {"space_group": "Fm-3m", "cell": {"a": 7.391}, "sites": [["K", "8c", 0.25, 0.25, 0.25], ["S", "4a", 0, 0, 0]]}}, "values": {"volume_Å3_per_atom": 33.23, "density_g_per_cm3": 1.84, "formation_energy_eV_per_atom": -1.165, "band_gap_eV": 2.66, "least_direct_gap_eV": 2.87, "magnetic_order": "none"}, "measured": ["Measured at an unlisted temperature: a = 7.391 Å (Zintl et al., Zeitschrift für Elektrochemie und angewandte physikalische Chemie 40, 588, 1934; COD 1011375). Cells that old were often given in kX units, and so may be 0.2% too short. The relaxed volume is 1.2% smaller."], "notes_on_the_results": {"notes": ["Relaxed K₂S: space group Fm-3m, 3 atoms in the primitive cell, 33.23 Å³ per atom, 1.84 g/cm³", "Neighbours: K has 4 S at 3.19 Å [KS₄ tetrahedron]. S has 8 K at 3.19 Å [SK₈ cube]. The shortest K–K distance is 3.68 Å.", "Formation energy: −1.165 eV per atom, from bcc K (space group Im-3m) and orthorhombic S₈ (space group Fddd).", "Magnetism: no moments survive from a start with parallel spins.", "Band gap (revPBE+D3): 2.66 eV, indirect, from X to Γ. The least direct gap is 2.87 eV, at Γ."]}, "run_times": {"this_calculation": ["revPBE+D3 single point, 2 runs (3 atoms): 1 s (5×5×5 k-mesh, spin-polarised) and 1 s (7×7×7 k-mesh) on 4 vCPUs (AMD EPYC).", "revPBE+D3 relaxation (3 atoms, 5×5×5 k-mesh, 4 steps): 2 s on 4 vCPUs (AMD EPYC).", "revPBE+D3 single point with band energies, 2 runs (3 atoms, 5×5×5 k-mesh): 1 s (bands at 30 k-points) and 1 s (bands at 5 k-points) on 4 vCPUs (AMD EPYC).", "s-dftd3, D3 dispersion energies at several volumes (3 atoms): 1 s on 4 vCPUs (Intel Xeon).", "Together these used 28 vCPU-seconds."]}}